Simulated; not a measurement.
{"formula": "Yb2FeAl3", "space_group": "R-3m", "property": "plasma frequency and Fermi velocity", "method": {"name": "r²SCAN", "program": "The DFT code and BoltzTraP2 26.3.1", "known_error": "In our tests on 28 metals, its plasma frequencies missed the measured ones by 13% in the median and were mostly too high, most of all in the magnets Fe and FeSn, at 1.7 and 2.6 times the measured."}, "notes": ["BoltzTraP2 interpolated the bands from 1313 irreducible k-points. The sums over the Fermi surface are at 300 K, without spin–orbit coupling. The plasma frequency is Drude's, unscreened. All electrons are taken to have one mean free path λ, which isn't calculated. Correlations that make electrons heavier are left out.", "These are the figures of the magnetic order that is given, and can change much with that order.", "The remaining notes are on the crystal's structure and ground state.", "r²SCAN binds trivalent Yb too weakly, by about 0.6 eV for each Yb atom beyond its usual error, and divalent YbCl₂ by 0.4, in our tests against measurement. It also puts Yb's filled 4f levels too high, which narrows the gap of a compound of divalent Yb or closes it. r²SCAN puts the magnetic metals Cr, Fe and Co too low in energy beside many of their compounds, so one that has been made can seem unstable, most of all where that element is among its competing phases.", "r²SCAN can give a metal moments that are too large, or that the real one lacks, and can choose the wrong order."], "caution": "The crystal's structure or ground state is in some doubt; see the notes after the results.", "values": {"plasma_frequency_eV": 3.1, "rms_fermi_velocity_1e5_m_per_s": 3.1, "resistivity_times_mean_free_path_1e-16_ohm_m2": 17.8, "lowest_plasma_frequency_eV": 3.1, "highest_plasma_frequency_eV": 3.12, "resistivity_times_mean_free_path_along_best_axis_1e-16_ohm_m2": 17.5, "resistivity_times_mean_free_path_along_worst_axis_1e-16_ohm_m2": 18.5, "spin_polarisation_of_current_percent": 60}, "structure": {"cell": {"a": 5.526, "c": 12.956}, "sites": [["Yb", "6c", 0, 0, 0.3756], ["Fe", "3a", 0, 0, 0], ["Al", "9d", 0.5, 0, 0.5]], "relaxed_in": "r²SCAN", "starting_structure": "a guess, made by putting other elements into another crystal's structure, and relaxing or resizing it with learned potentials"}, "ground_state": {"method": "r²SCAN", "program": "dft", "energy_above_hull_meV_per_atom": 9, "magnetic_order": "ferromagnetic"}, "notes_on_the_results": {"notes": ["The plasma frequency is 3.10 eV in the ab plane and 3.12 along c, with a root mean square of 3.10.", "The resistivity times λ is 17.5 × 10⁻¹⁶ Ω m² in the ab plane and 18.5 along c, with a harmonic mean of 17.8.", "The mean plasma frequency is 2.78 eV for the majority spin and 1.38 eV for the minority spin, which add in squares. In these sums the two spins have 0.39 and 0.35 states per eV and atom, with root-mean-square velocities of 3.82 and 2.01 × 10⁵ m/s. With one relaxation time, the current's spin polarisation is 60%, in favour of the majority spin.", "The remaining notes are on the crystal's structure and ground state.", "Another structure of this formula, one built by analogy with a form of Tm₂FeAl₃, in space group P6_3/mmc, lies 8 meV per atom below the crystal.", "Spin–orbit coupling takes the ground state's density of states at the Fermi level from 0.77 to 1.52 per eV per atom. So large a change may come from a sharp peak, and is then unreliable."]}, "run_times": {"this_property": ["r²SCAN single point with band energies, 8 runs (6 atoms, 1,024 k-points, spin-polarised): from 9 s (bands at 320 k-points) to 59 s (bands at 656 k-points) on 16 vCPUs, summing to 2.9 min.", "BoltzTraP2, band interpolation and Boltzmann transport, 4 runs (6 atoms): from 21 s (35 bands, 85 irreducible k-points) to 41 s (36 bands, 1,313 irreducible k-points) on 4 vCPUs (AMD EPYC), summing to 1.9 min.", "Together these used 54 vCPU-minutes."]}}